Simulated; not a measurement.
{"formula": "Rb2BaPu2O7", "space_group": "I4/mmm", "property": "band gap", "method": {"name": "HSE06, without phonons or spin–orbit coupling", "program": "dft", "known_error": "We have no test on such magnets, and in our tests on four magnetic dioxides of actinides HSE06 missed the measured gap by 0.3 eV on average."}, "notes": ["Whether the gap is direct is judged in the zone of the magnetic cell, which is twice as large as the crystal's primitive cell and folds its bands.", "Spin–orbit coupling, which is left out, splits a partly filled f shell, and may change this gap markedly.", "The remaining notes are on the crystal's structure and ground state.", "A partly filled 5f shell has several states in r²SCAN, and a calculation can end in one that is up to 0.1 eV per atom above the lowest, with another gap and another ranking of the magnetic orders.", "r²SCAN puts the filled 5f levels of plutonium too high and the empty ones too low, so the real gap may be much wider than r²SCAN's, as it was by 1.5 to 2 eV in our tests of three dioxides.", "r²SCAN can choose the wrong magnetic order, or give one to a crystal that really has none."], "caution": "The crystal's structure or ground state is in some doubt; see the notes after the results.", "values": {"band_gap_eV": 2.5, "gap_type": "direct", "least_direct_gap_eV": 2.5, "band_gap_with_spin_orbit_eV": null}, "structure": {"cell": {"a": 4.351, "c": 22.576}, "sites": [["Rb", "4e", 0, 0, 0.1912], ["Ba", "2a", 0, 0, 0], ["Pu", "4e", 0, 0, 0.4043], ["O", "2b", 0, 0, 0.5], ["O", "4e", 0, 0, 0.3174], ["O", "8g", 0, 0.5, 0.0874]], "relaxed_in": "r²SCAN", "starting_structure": "a calculated one from the Alexandria database"}, "ground_state": {"method": "r²SCAN", "program": "dft", "energy_above_hull_meV_per_atom": 0, "band_gap_eV": 0.89, "band_gap_with_spin_orbit_eV": 0.78, "magnetic_order": "ferrimagnetic", "kind_of_order_is_decided_in_this_method": false}, "notes_on_the_results": {"notes": ["Both edges belong to the spin of the negative moments.", "HSE06 with spin–orbit coupling isn't set up here for magnets. The change that the coupling makes in r²SCAN would leave a gap of 2.39 eV, but what it does to this partly filled shell there needn't hold in HSE06.", "The remaining notes are on the crystal's structure and ground state.", "The ground state's moments on plutonium are the spins alone, without the orbital moments that spin–orbit coupling brings. The real moments on plutonium, and their order, may be quite different, or they may vanish.", "Its opposed Pu moments are equal, as in an antiferromagnet, and it counts as ferrimagnetic only because the cell that was calculated lacks the symmetry that relates their sites in the structure that is given.", "In its magnetic order, a distortion shifts atoms by up to 0.03 Å, which is averaged out in the structure that is given.", "A run with spin–orbit coupling can settle in several states, so it was started both afresh and from the saved density of a run without the coupling. The start from the density gives the values with the coupling, since it ended 79 meV per Pu atom below the fresh start, which had a gap of 0.53 eV. These starts can't rule out a still lower state. Each run that read the density was on the DFT code, and its time includes a repeat of the run that saved it.", "The magnetic order is undecided, since the states that were compared may fill their orbitals differently."]}, "run_times": {"this_property": ["HSE06 single point with band energies, 2 runs (24 atoms, 25 k-points, bands at 5 k-points, spin-polarised): 28 to 31 min each on 16 vCPUs (Intel Xeon).", "PBEsol+U single point, 2 runs (24 atoms, 10 k-points, spin-polarised): 34 to 53 s each on 4 vCPUs (Intel Xeon).", "PBEsol+U search for the lowest filling of the orbitals (24 atoms, 10 k-points, spin-polarised, light settings): 3.5 min on 4 vCPUs (Intel Xeon).", "Together these used 16 vCPU-hours."]}}